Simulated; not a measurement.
{"formula": "SrMg2As2", "space_group": "P-3m1", "property": "point defect", "of": {"defect": "Se on As's site"}, "method": {"name": "r²SCAN+rVV10 supercell at one k-point, searched from several starting structures in PBEsol, corrected for its size, and set against HSE06's band edges", "program": "VASP 6.6.1, with our DFT code for the band edges and the permittivity, and pydefect 0.10.1 for the correction"}, "notes": ["Charges from +1 to −1 were calculated, in a supercell of 50 atoms whose images lie 10.6 Å apart. There, at one mean-value k-point, away from Γ, VASP relaxed ten defect structures with PBEsol, and then, with r²SCAN+rVV10, the best at each charge that the defect held. A relaxation stops, often at its first step in the second functional, once it is predicted to gain under 4 meV more in the first or 8 meV in the second, and that gain is counted. One that runs out of steps may have up to 50 meV left. The size correction (after Kumagai and Oba) uses a static permittivity of 12.4 to 14.2 by axis.", "Only the nearest neighbours are listed, so longer bonds may be left out.", "The remaining notes are on the crystal's structure and ground state.", "The gap in r²SCAN+rVV10 is typically 20 to 30% too narrow, by our tests."], "caution": "Some of these results are doubtful; see the notes after them.", "values": {"host_band_gap_eV": 1.95, "stable_charges": [1, 0], "further_charges_may_be_stable": true, "transition_levels": [{"charges": "+1/0", "above_valence_band_eV": 1.92, "below_conduction_band_eV": 0.03, "kind": "shallow donor"}], "formation_energy_with_fermi_level_at_valence_band_top_eV": {"+1": -0.97, "0": 0.95}, "formation_energy_with_fermi_level_in_mid_gap_eV": 0.0, "growth_for_these_energies": {"favours_the_defect": "most", "chemical_potentials_from_elements_at_0_K_eV": {"Se": -2.95, "As": -1.99}, "in_equilibrium_with": ["elemental Mg", "solid MgSe from the Materials Project", "solid SrSe from the Materials Project"]}}, "structure": {"cell": {"a": 4.401, "c": 7.385}, "sites": [["Sr", "1a", 0, 0, 0], ["Mg", "2d", "1/3", "2/3", 0.3715], ["As", "2d", "1/3", "2/3", 0.738]], "relaxed_in": "r²SCAN+rVV10", "starting_structure": "a calculated one from the Materials Project"}, "ground_state": {"method": "r²SCAN+rVV10", "program": "our DFT code", "energy_above_hull_meV_per_atom": 0, "magnetic_order": "none"}, "notes_on_the_results": {"notes": ["Aligned by the mean electrostatic potential, HSE06's valence-band top lies 0.21 eV below r²SCAN+rVV10's, and its conduction-band bottom 0.06 eV above r²SCAN+rVV10's, whose gap is 1.68 eV with the supercell's settings. Unless it is said below, a deep level stays put while those edges move, so its depth changes by that edge's shift.", "The level (+1/0) is shallow: no deeper state of its electron was found by a search that began in PBEsol, and a hydrogen-like model with a calculated band mass of 0.38 free-electron masses binds it by roughly 0.03 eV.", "At a charge of +1, it has 4 Mg at 2.74 Å and 3 Sr at 3.29 Å, where As had 4 Mg at 2.67 to 2.71 Å and 3 Sr at 3.19 Å.", "At a charge of −1 the extra electrons spread widely from each of the search's usual starting structures that settled in PBEsol, whose conduction band lies too low. So four distorted starting structures were relaxed again at a k-point where that band lies 0.41 eV higher. None gave a settled structure with those electrons localised in the gap. A DX centre isn't ruled out.", "With the Fermi level less than 0.97 eV above the valence-band top its energy is below zero, so it would form until it had pushed the Fermi level back."], "on_the_method": {"known_error": "Twenty donors' levels were 0.15 eV from measured ones on average, but the seven deeper than 0.1 eV were 0.4 off and the worst 1.4; formation energies were 0.5 eV off for Schottky and Frenkel pairs, nearly all in halides, and a like calculation of neutral oxygen vacancies was 0.8 eV off."}}, "run_times": {"this_property": ["Our DFT code, r²SCAN single point, 2 runs (5 atoms): 6 s (75 k-points) and 7 s (375 k-points) on 4 vCPUs (AMD EPYC).", "Our DFT code, r²SCAN single point with band energies, 2 runs (5 atoms, 75 k-points): 7 s (bands at 25 k-points) and 9 s (bands at 69 k-points) on 4 vCPUs (AMD EPYC).", "Our DFT code, HSE06 single point with band energies (5 atoms, 75 k-points, bands at 4 k-points): 20 s on 16 vCPUs (AMD EPYC).", "Our DFT code, r²SCAN single point with band energies (5 atoms, 196 k-points, bands at 4 k-points): 6 s on 4 vCPUs (AMD EPYC).", "Our DFT code, r²SCAN DFPT Γ-point phonons, permittivity and Born charges with their ground state (5 atoms, 144 k-points, 320-point k-mesh for the density and further k-points of its own for the field's response): 20 s on 16 vCPUs (AMD EPYC).", "pydefect, finite-size charge corrections, 9 runs: 2 s each on 4 vCPUs (AMD EPYC), summing to 18 s.", "Its runs, timed or not, include those on the perfect crystal, and any on an element, but not those behind its hull of competing phases."]}}